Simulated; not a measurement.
{"formula": "Ba2V2Te2O11", "space_group": "P2_1/m", "property": "an insulator's gap by GW with its levels iterated, and r²SCAN's screening held", "method": {"name": "evGW₀, starting from the crystal as relaxed in r²SCAN", "program": "VASP 6.6.1; our DFT code", "as_run": ["evGW₀, by VASP on top of our DFT code's G₀W₀, on the structure that r²SCAN relaxed in our DFT code, without spin–orbit coupling or phonons. The levels in G are iterated, while the orbitals and the screening stay r²SCAN's."], "by_quantity": ["band gap, least direct gap: evGW₀"], "in_general": "The quasiparticle levels are put back into the Green's function until they reproduce themselves, while the orbitals and the screening stay r²SCAN's. That suits s and p semiconductors, and fails where r²SCAN's bands are poor. Spin–orbit coupling and phonons are left out. On nine simple solids it missed measured gaps, with phonons' effect removed, by 0.1 eV on average and 0.4 at worst. Those tests extrapolated the basis, where this calculation takes our DFT code's correction for it, and their errors needn't hold where compact d or f levels form a band edge. Our DFT code calculates the first step and VASP the further cycles. Our own scripts extrapolate the first step in k-points, apply our DFT code's correction for the incomplete basis, add the cycles' change, and interpolate onto denser bands."}, "notes": ["evGW₀, by VASP on top of our DFT code's G₀W₀, on the structure that r²SCAN relaxed in our DFT code, without spin–orbit coupling or phonons. The levels in G are iterated, while the orbitals and the screening stay r²SCAN's."], "caution": "Some of these results are doubtful; see the notes after them.", "values": {"band_gap_by_evGW₀_in_eV": 5.71, "least_direct_gap_by_evGW₀_in_eV": 5.71}, "structure": {"cell": {"a": 7.525, "b": 7.684, "c": 9.629, "beta": 93.81}, "sites": [["Ba", "2e", 0.1313, 0.25, 0.3556], ["Ba", "2e", 0.8662, 0.25, 0.9275], ["V", "2e", 0.3887, 0.25, 0.0754], ["V", "2e", 0.6854, 0.25, 0.5131], ["Te", "4f", 0.289, 0.0359, 0.7382], ["O", "2e", 0.1959, 0.25, 0.6464], ["O", "2e", 0.3385, 0.25, 0.8896], ["O", "2e", 0.4846, 0.25, 0.4346], ["O", "2e", 0.6145, 0.25, 0.1175], ["O", "2e", 0.6787, 0.25, 0.6832], ["O", "4f", 0.082, 0.5195, 0.8195], ["O", "4f", 0.1949, 0.5676, 0.5507], ["O", "4f", 0.2957, 0.0751, 0.1422]], "relaxed_in": "r²SCAN", "starting_structure": "a measured one from the Crystallography Open Database"}, "notes_on_the_results": {"notes": ["Band gap by evGW₀: 5.71 eV, direct, at the zone-boundary point k = (0.5, 0, −0.5). Other k-points, in another valley or along a flat band, lie so near an edge in energy that whether the gap is direct is too close to tell. Taken at face value, the valence band is 0.03 eV lower at the zone-boundary point k = (0.5, 0, 0) than at the zone-boundary point k = (0.5, 0, −0.5), and the conduction band is 0.02 eV higher at the zone-boundary point k = (0, 0, 0.5) than at the zone-boundary point k = (0.5, 0, −0.5). Here k is in the reciprocal axes of the conventional cell.", "Between the two edge states r²SCAN gives a gap of 3.57 eV, one step of GW from it gives 5.19 and evGW₀ gives 5.71.", "One step keeps only the share Z of the correction, 0.76 at the top and 0.75 at the bottom.", "Convergence: the first step is our DFT code's, extrapolated in its k-mesh, and with that program's own correction for its incomplete basis, which VASP's cycles lack. What the cycles add to it is VASP's, on 2 k-points with the screening cut off at 100 eV. The numerical error is about ±0.29 eV, its largest part from the first step. That error's share from the basis isn't measured for this crystal, but is taken as 40% of G₀W₀'s correction for it, and at least 0.25 eV, with more for the cycles.", "The compact d levels of V converge very slowly with the basis in GW, so where they form a band edge, the gap rests on our DFT code's correction for that basis, and may be off by a few tenths of an eV. But its accuracy isn't established for V, where the error may be larger. Spin–orbit coupling changes r²SCAN's gap by under 0.02 eV, which isn't included."], "on_the_method": {"caveats": ["The compact d levels of V converge very slowly with the basis in GW, so where they form a band edge, the gap rests on our DFT code's correction for that basis, and may be off by a few tenths of an eV. But its accuracy isn't established for V, where the error may be larger.", "The numerical error is about ±0.29 eV, its largest part from the first step. That error's share from the basis isn't measured for this crystal, but is taken as 40% of G₀W₀'s correction for it, and at least 0.25 eV, with more for the cycles."], "uncertainty_of_the_calculation": {"band gap": "0.29 eV"}}}, "run_times": {"this_calculation": ["Our DFT code, G₀W₀@r²SCAN quasiparticle energies with their ground state (34 atoms, 4 k-points, 1,405 bands, 100 eV screening cutoff): 69 s on 16 vCPUs (Intel Xeon).", "Our DFT code, G₀W₀@r²SCAN quasiparticle energies with their ground state (34 atoms, 12 k-points, 1,405 bands, 100 eV screening cutoff): 38 s on 60 vCPUs (AMD EPYC).", "Our DFT code, G₀W₀@r²SCAN quasiparticle energies without the basis correction, with their ground state (34 atoms, 12 k-points, 1,405 bands, 100 eV screening cutoff): 3.5 min on 16 vCPUs (Intel Xeon).", "Our DFT code, G₀W₀@r²SCAN quasiparticle energies with the basis correction, with their ground state (34 atoms, 12 k-points, 874 bands, 101 eV screening cutoff): 3.3 min on 16 vCPUs (Intel Xeon).", "Our DFT code, r²SCAN single point with band energies (34 atoms, 3×3×3 k-mesh, bands at 3 k-points): 7 s on 16 vCPUs (AMD EPYC).", "Our DFT code, r²SCAN+SOC single point with band energies (34 atoms, 3×3×3 k-mesh, with a search for the band edges over many further k-points): 32 s on 16 vCPUs (AMD EPYC)."]}}